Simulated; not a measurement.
{"formula": "Y4MgRu2Zn", "space_group": "R-3m", "property": "orbital make-up of the electronic states", "method": {"name": "r²SCAN, with Löwdin's projections of the states", "program": "our DFT code", "known_error": "In our tests on 61 crystals, our DFT code and VASP agreed within 0.05 eV on a centre and 1 point on a share nine times in ten, but another choice of orbitals often changes a share by 10 to 60% of itself, and typically moves a centre by 0.1 eV, or by 0.3 for an early metal's d and 0.7 for a metal's p."}, "notes": ["Our DFT code projects the states on free atoms' orbitals, made orthogonal by Löwdin's method, and our own script averages over energy, so counts and shares are approximate.", "A shell's centre is the mean energy of the middle 80% of its filled states, over all its element's atoms, and its marks are the means around their 10% and 90% points. Its count includes its share of the bonds, so a formally empty shell has one too.", "In our tests against measurement (in arXiv:1505.05245 and arXiv:2007.11150), r²SCAN put the d states of Zn and Cd 1.6 to 3.2 eV too high.", "Energies are from the Fermi level, and states are counted down to −12 eV, or −17 for Y 4d and Zn 3d. A shell may have gaps between its marks, so its centre is a mean and needn't be a level. Weight in a distant band can pull a mark far out, and the centre too.", "Densities of states are of both spins, and are converged to about 5%, except beside narrow peaks and in dips. Those at the Fermi level are averaged over about 0.1 eV, so beside a steep edge they take in its tail.", "The rest of the states lies in shells that aren't named, such as most elements' outer s, or in no orbital, as between the atoms. Most metals' empty p shells aren't projected on, so their neighbours' counts and shares take in part of that weight.", "The d shell of Y is wide enough to take in part of the neighbours' states, so its weight in the filled states and at the Fermi level can be too high."], "values": {"filled_shells": {"Y 4d": {"electrons_per_atom": 2.3, "centre_eV": -1.76, "lower_mark_eV": -3.6, "upper_mark_eV": -0.3}, "Ru 4d": {"electrons_per_atom": 7.6, "centre_eV": -1.67, "lower_mark_eV": -2.4, "upper_mark_eV": -1.0}, "Zn 3d": {"electrons_per_atom": 9.9, "centre_eV": -7.41, "lower_mark_eV": -7.5, "upper_mark_eV": -7.4}}, "states_at_the_fermi_level_per_eV_per_atom": 0.57, "mean_states_per_eV_per_atom_in_ranges_from_the_fermi_level": {"−1.5 to 0 eV": 0.79, "−0.3 to 0 eV": 0.71, "0 to 0.3 eV": 0.6, "0 to 1.5 eV": 0.6}, "shares_at_the_fermi_level_percent": {"Y 4d": 54, "Ru 4d": 19, "the rest": 27}, "states_at_the_fermi_level_per_eV_per_atom_of_its_element": {"Y 4d": 0.61, "Ru 4d": 0.44, "Zn 3d": 0.014}}, "structure": {"cell": {"a": 4.957, "c": 24.353}, "sites": [["Y", "6c", 0, 0, 0.1275], ["Y", "6c", 0, 0, 0.3778], ["Mg", "3a", 0, 0, 0], ["Ru", "6c", 0, 0, 0.2517], ["Zn", "3b", 0, 0, 0.5]], "relaxed_in": "r²SCAN", "starting_structure": "a calculated one from the Alexandria database"}, "ground_state": {"method": "r²SCAN", "program": "our DFT code", "energy_above_hull_meV_per_atom": 61, "magnetic_order": "none"}, "notes_on_the_results": {"notes": ["Within 1.5 eV of the Fermi level the density of states, per eV and atom and averaged over about 0.1 eV, is highest (3.32) at the lower end of that range. Within 1.5 eV of the Fermi level it is lowest (0.31) at −0.80 eV."]}, "run_times": {"this_property": ["Our DFT code, r²SCAN single point with density of states (8 atoms, 9×9×9 k-mesh, 16×16×16 k-mesh for the density of states): 27 s on 16 vCPUs (AMD EPYC)."]}}